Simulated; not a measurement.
{"formula": "Fe4O5F3", "space_group": "P-1", "property": "refractive index and optical absorption", "method": {"name": "r²SCAN+U by independent particles, moved to HSE06's gap, without excitons, local fields, phonons or spin–orbit coupling", "program": "dft", "known_error": "We have no test on magnets, and in our tests on 54 other crystals with direct gaps over 1.2 eV, it missed the refractive index measured below the gap by 3% on average."}, "notes": ["HSE06 can hold up moments and open a false gap in a compound that is really a metal, as many with one d electron or a mixed valence are.", "The onsets share the error of HSE06's gap. In our tests on 44 magnetic insulators of 3d metals, HSE06 missed the measured gap, mostly an edge of absorption, by 0.7 eV on average, and was usually too wide.", "Coordinates of k are in the reciprocal axes of the conventional cell.", "The remaining notes are on the crystal's structure and ground state.", "In our tests on oxides, the gap in r²SCAN with a U missed measured ones by 0.5 eV on average, and was about as often too wide as too narrow.", "r²SCAN+U can choose the wrong magnetic order, or give one to a crystal that really has none."], "caution": "Some of these results are doubtful; see the notes after them.", "structure": {"cell": {"a": 4.626, "b": 5.495, "c": 10.158, "alpha": 95.54, "beta": 90.14, "gamma": 91.53}, "sites": [["Fe", "1a", 0, 0, 0], ["Fe", "1e", 0.5, 0.5, 0], ["Fe", "1f", 0.5, 0, 0.5], ["Fe", "1g", 0, 0.5, 0.5], ["Fe", "2i", 0.0271, 0.2538, 0.7394], ["Fe", "2i", 0.4349, 0.772, 0.7546], ["O", "2i", 0.1899, 0.532, 0.6627], ["O", "2i", 0.1884, 0.261, 0.925], ["O", "2i", 0.1954, 0.755, 0.43], ["O", "2i", 0.2872, 0.7751, 0.9303], ["O", "2i", 0.3045, 0.0369, 0.6712], ["F", "2i", 0.2077, 0.0267, 0.1809], ["F", "2i", 0.3003, 0.2611, 0.415], ["F", "2i", 0.3156, 0.5161, 0.1788]], "relaxed_in": "r²SCAN+U (U = 2.5 eV on Fe)", "starting_structure": "a calculated one from the Materials Project"}, "values": {"refractive_index_at_long_wavelengths": 2.45, "electronic_permittivity": 6.02, "refractive_index_at_589_nm": 2.48, "refractive_index_at_589_nm_by_polarisation": {"at 33° from a": 1.83, "at 26° from c": 2.19, "at 40° from b": 3.21}, "birefringence_at_long_wavelengths": 0.358, "birefringence_at_589_nm": 1.377, "abbe_number": null, "onset_of_direct_absorption_at_1_per_μm_eV": 1.53, "onset_above_band_gap_eV": 0.38, "onset_of_direct_absorption_at_10_per_μm_eV": 1.75, "direct_absorption_at_589_nm_per_μm": 14, "efficiency_of_an_ideal_solar_cell_0.5_μm_thick_by_direct_absorption_percent": 21.9}, "ground_state": {"method": "r²SCAN+U", "program": "dft", "energy_above_hull_meV_per_atom": 83, "magnetic_order": "ferrimagnetic"}, "notes_on_the_results": {"notes": ["Every transition is moved up by 0.99 eV, which makes the least direct gap 1.47 eV, as in HSE06. The band gap in HSE06 is 1.15 eV, and without a phonon or the flip of a spin nothing is absorbed between the two.", "The transition across r²SCAN+U's least direct gap, at the zone-boundary point k = (0, 0.5, 0), is weak: its Kane energy 2|p|²/m is 0.03 eV, as a mean over polarisations. No transition at that point up to 3.0 eV higher has a mean Kane energy of 1 eV.", "Some polarisation reaches 1 per μm at 1.47 eV, and at 1.69 eV all of them do, a spread of 0.22 eV. The first polarisation lies at 45° from b and the last at 13° from c, 63° apart.", "Up to 8 eV, the mean ε₂, smoothed by 0.1 eV, has peaks of 3.8 at 1.9 eV, 5.1 at 3.7 eV, 5.2 at 4.9 eV and 3.0 at 7.3 eV.", "Light of 589 nm lies above the direct gap, so the index there is the real part of a complex one, which we haven't tested and which can change fast with the wavelength. The mean index doesn't rise from 656 nm to 486, where it is 2.75 and 2.37, so it has no Abbe number.", "Sunlight (AM1.5G) offers 42.6 mA/cm² above the band gap of 1.15 eV, of which a film 500 nm thick on a mirror, with no reflection at its front, absorbs 28.3 by direct transitions. With only the radiative loss of a perfect absorber with that gap, a film's efficiency would be 21.9%. That is as uncertain as the absorption near the edge.", "The shift exceeds the gap that it corrects, so the strength of the absorption near the edge is uncertain. Where that absorption is strong, the index is uncertain too, even at long wavelengths. In a magnet one shift for all transitions is crude, and those within an ion's own shell, which colour many such crystals, are missing.", "The remaining notes are on the crystal's structure and ground state.", "Another structure of this formula, one from the Materials Project in space group Amm2, lies 18 meV per atom below the crystal."]}, "run_times": {"this_property": ["HSE06 single point with band energies (24 atoms, 32 k-points, bands at 5 k-points, spin-polarised): 2.0 min on 16 vCPUs (Intel Xeon).", "r²SCAN+U single point with independent-particle optics (24 atoms, 144 k-points, 220 bands, k·p interpolation between the k-points, spin-polarised): 3.7 min on 16 vCPUs (Intel Xeon).", "r²SCAN+U single point with independent-particle optics (24 atoms, 144 k-points, 1 k-point for the optics, 68 empty bands, spin-polarised): 2.5 min on 16 vCPUs (Intel Xeon).", "Together these used 2.2 vCPU-hours."]}}